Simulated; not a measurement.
{"formula": "AgMgGaF6", "space_group": "P-31c", "property": "dielectric response", "method": {"name": "r²SCAN perturbation theory, at 0 K", "program": "dft", "known_error": "In our tests against measurements, in r²SCAN, electronic permittivities under 5, in transition metals' compounds, were typically 10% off (4 crystals), and static ones under 20 were 4% off (85, mostly measured at room temperature)."}, "notes": ["The indices and the reflectance, at normal incidence, hold well below the gap and above the vibrations, and the polarisability is by Clausius and Mossotti's relation. A single permittivity is a mean over directions, and the single index and the reflectance follow from the mean electronic permittivity. The principal indices are listed lowest first, and the birefringence is their spread.", "Tensors have x along a and y in the plane of a and b, and a Born tensor is that of the atom at its site's listed position, with a row for each direction of the field.", "The listed frequencies are harmonic, at Γ and transverse, with each degenerate set given once. Stability away from Γ wasn't calculated.", "The remaining notes are on the crystal's structure and ground state.", "r²SCAN puts Cu's and Ag's filled d levels too high, so such a compound's gap is typically 1 to 2 eV too narrow, and can close."], "values": {"static_permittivity": 5.56, "electronic_permittivity": 2.2, "ionic_permittivity": 3.37, "refractive_index": 1.48, "principal_refractive_indices": [1.477, 1.485, 1.485], "birefringence": 0.008, "reflectance_below_the_gap": 0.038, "electronic_polarisability_Å3_per_formula_unit": 8.21, "static_permittivity_tensor": [[5.55, 0, 0], [0, 5.55, 0], [0, 0, 5.59]], "electronic_permittivity_tensor": [[2.2, 0, 0], [0, 2.2, 0], [0, 0, 2.18]], "born_charges_e": [{"site": "Ag", "mean": 1.37, "tensor": [[1.31, -0.04, 0], [0.04, 1.31, 0], [0, 0, 1.49]]}, {"site": "Mg", "mean": 2.0, "tensor": [[2.14, 0, 0], [0, 2.14, 0], [0, 0, 1.72]]}, {"site": "Ga", "mean": 2.96, "tensor": [[3.04, 0, 0], [0, 3.04, 0], [0, 0, 2.78]]}, {"site": "F", "mean": -1.05, "tensor": [[-1.03, -0.1, 0.06], [-0.14, -1.13, -0.33], [0.01, -0.33, -1.0]]}], "infrared_active_frequencies_cm-1": [72, 85, 93, 131, 176, 206, 228, 301, 336, 368, 422, 429, 470, 502], "permittivity_that_each_adds": [0.02, 0.74, 0.85, 0.0, 0.03, 0.0, 0.32, 0.18, 0.0, 0.04, 0.14, 0.78, 0.23, 0.04], "other_optical_frequencies_cm-1": [50, 77, 107, 139, 168, 203, 209, 210, 233, 295, 334, 359, 423, 424, 429, 434, 496, 528, 529, 563], "highest_polar_longitudinal_frequency_cm-1": 563}, "structure": {"cell": {"a": 5.202, "c": 10.284}, "sites": [["Ag", "2b", 0, 0, 0], ["Mg", "2c", "1/3", "2/3", 0.25], ["Ga", "2d", "2/3", "1/3", 0.25], ["F", "12i", 0.0132, 0.3806, 0.6482]], "relaxed_in": "r²SCAN", "starting_structure": "a calculated one from the Alexandria database"}, "ground_state": {"method": "r²SCAN", "program": "dft", "energy_above_hull_meV_per_atom": 28, "magnetic_order": "none"}, "notes_on_the_results": {"notes": ["Of the 3.37 that the ions add to the mean permittivity, 0.85 comes from the vibration at 93 cm⁻¹ (kinetic energy 65% Ag, 21% F and 11% Ga), 0.78 from that at 429 cm⁻¹ (48% F and 47% Mg) and 0.74 from that at 85 cm⁻¹ (52% Ag and 40% F). The polar vibrations' mean frequency, weighted by what each adds and taken over inverse squares, is 125 cm⁻¹.", "The lowest optical vibration's kinetic energy is 56% F, 33% Ga and 11% Mg, and the highest one's 56% F, 24% Ga and 20% Mg.", "The structure's symmetry forbids piezoelectricity."]}, "run_times": {"this_property": ["r²SCAN DFPT Γ-point phonons, permittivity and Born charges with their ground state (18 atoms, 75 k-points, further k-points of its own for the field's response): 42 s on 16 vCPUs (AMD EPYC)."]}}